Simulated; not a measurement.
{"material": "monolayer Bi₂Se₃ on Cu(111)", "family": "contacts to monolayer semiconductors", "design": {"channel": "Bi2Se3", "contact": "Cu", "face": null}, "system": "monolayer Bi₂Se₃ on Cu(111)", "channel": "Bi₂Se₃", "contact": "Cu", "contact_structure": "fcc", "contact_face": "(111)", "method": "One unstrained sheet on a slab of the contact, relaxed in r²SCAN+rVV10 by our DFT code, with 0.1 eV of Gaussian smearing, from a structure that the learned potential PET-MAD had chosen and relaxed. The Fermi level and the electrostatic potential are from r²SCAN+rVV10 single points in our DFT code. The work of separation is from r²SCAN+rVV10 single points on the whole and its two parts, in our DFT code. The free sheet's HSE06 band edges, from our DFT code, with spin–orbit shifts from HSE06 runs with and without the coupling in our DFT code, are placed by the electrostatic potential at the sheet's innermost atoms. The values are the cells' weighted mean. The check against measurements used spin–orbit shifts from r²SCAN+rVV10 in VASP, and wasn't repeated with the shifts that are used here.", "check_against_measurements": {"summary": "Against published spectra of 18 monolayers on clean conductors (such as those of Bruix et al.), hole barriers were 0.20 eV off (root mean square, and 0.64 at worst), and the change from one channel to another 0.13 eV off, while three monolayer transistors' electron barriers (Xing et al. and Liu et al.) were 0.16 to 0.63 eV under the calculated ones. The change from one contact to another is much less sure: in those spectra it was 0.23 eV off, no better than predicting no change (0.20), and in devices, mostly of thicker flakes that were calculated as one sheet, it was 0.34 eV off against 0.42, a gain that rests on one laboratory's series, with only 5 of 14 large calculated changes measured at half their size or more. One more measured contact gave no result, as its relaxation didn't settle. A later comparison, with one spectrum each of MoSSe, WSSe, PtTe₂, phosphorene, arsenene and PbI₂ (such as that of Sakano et al.), was worse: their hole barriers were 0.38 eV off (0.73 for phosphorene), and a change of channel 0.41 eV, against 0.73 for predicting none. Beyond those, only the dichalcogenides of Mo and W, PtSe₂, InSe and GaSe were compared. The other properties, the metallic compounds and most of the other contacts weren't.", "properties": {"electron barrier": {"bar": "missed, with an error of 0.23 eV in a change of contact in spectra, against 0.20 for predicting no change, though it met the bar in devices and, over all the spectra, for a change of channel", "least_change_taken_as_resolved": "0.45 eV"}, "hole barrier": {"bar": "missed, with an error of 0.23 eV in a change of contact in spectra, against 0.20 for predicting no change, though it met the bar in devices and, over all the spectra, for a change of channel", "least_change_taken_as_resolved": "0.45 eV"}}, "failed": {"a barrier's change between two contacts, against spectra": "an error in a change of 0.23 eV, against a bar of 0.40 and 0.20 for predicting no change, though it beat that against devices"}}, "limits": "This is an ideal, clean and static contact to an undoped sheet, unlike a metal that is evaporated straight onto one. The free sheet's edges are moved rigidly, which leaves out the contact's screening of the gap and the mixing of their states. Barriers read from transistors can be far lower. Only pure Fe, Co and Ni have spin, and no charge density wave is looked for, though a contact's free top layer can relax into one. The sheet can shift one thin slab's work function by up to about 0.3 eV.", "caution": "Some of these results are doubtful; see the notes after them.", "definitions": "The electron barrier is the sheet's conduction edge less the Fermi level, and the hole barrier the Fermi level less its valence edge. The spacing is between the two facing planes of atoms. The work of separation parts the two without letting either relax.", "free_sheet": {"structure": "quintuple layer", "lattice_A": [4.129, 4.129], "ionisation_energy_eV": 6.283, "electron_affinity_eV": 5.511}, "values": {"electron_barrier_eV": -0.989, "hole_barrier_eV": 1.761, "work_function_of_slab_underside_eV": 4.97, "vacuum_level_change_on_adding_sheet_eV": -0.338, "rigid_work_of_separation_J_per_m2": 1.063, "spacing_between_outer_planes_A": 2.239}, "cells": [{"contact_thickness": "5 planes", "contact_strains": [-0.0045, -0.0045], "area_A2": 103.38, "weight": 0.5, "values": {"electron_barrier_eV": -0.987, "hole_barrier_eV": 1.759, "work_function_of_slab_underside_eV": 4.979, "vacuum_level_change_on_adding_sheet_eV": -0.345, "rigid_work_of_separation_J_per_m2": 1.054, "spacing_between_outer_planes_A": 2.238}, "largest_force_eV_per_A": 0.021, "structure_from_learned_potential": {"cell_A": [[-2.065, 10.729, 0.0], [-8.259, -7.152, 0.0], [0.0, 0.0, 31.613]], "symbols": ["Bi", "Bi", "Se", "Se", "Se", "Bi", "Bi", "Se", "Se", "Se", "Bi", "Bi", "Se", "Se", "Se", "Bi", "Bi", "Se", "Se", "Se", "Bi", "Bi", "Se", "Se", "Se", "Bi", "Bi", "Se", "Se", "Se", "Bi", "Bi", "Se", "Se", "Se", "Cu", "Cu", "Cu", "Cu", "Cu", "Cu", "Cu", "Cu", "Cu", "Cu", "Cu", "Cu", "Cu", "Cu", "Cu", "Cu", "Cu", "Cu", "Cu", "Cu", "Cu", "Cu", "Cu", "Cu", "Cu", "Cu", "Cu", "Cu", "Cu", "Cu", "Cu", "Cu", "Cu", "Cu", "Cu", "Cu", "Cu", "Cu", "Cu", "Cu", "Cu", "Cu", "Cu", "Cu", "Cu", "Cu", "Cu", "Cu", "Cu", "Cu", "Cu", "Cu", "Cu", "Cu", "Cu", "Cu", "Cu", "Cu", "Cu", "Cu", "Cu", "Cu", "Cu", "Cu", "Cu", "Cu", "Cu", "Cu", "Cu", "Cu", "Cu", "Cu", "Cu", "Cu", "Cu", "Cu", "Cu", "Cu", "Cu", "Cu", "Cu", "Cu", "Cu", "Cu", "Cu", "Cu", "Cu", "Cu", "Cu", "Cu", "Cu", "Cu", "Cu", "Cu", "Cu"], "positions_A": [[-10.825, 1.018, 22.997], [-8.77, 2.268, 19.194], [-10.872, 3.441, 21.016], [-10.807, 1.012, 17.649], [-8.8, 2.253, 24.557], [-12.901, 4.604, 23.05], [-10.899, 5.828, 19.105], [-12.889, 6.956, 21.103], [-12.992, 4.491, 17.406], [-10.819, 5.8, 24.586], [-8.768, 4.607, 23.026], [-6.71, 5.724, 19.089], [-8.754, 6.987, 20.852], [-8.908, 4.602, 17.437], [-6.715, 5.79, 24.581], [-10.812, 8.176, 23.032], [-8.685, 9.418, 19.094], [-10.754, 10.559, 21.001], [-10.736, 8.252, 17.43], [-8.731, 9.37, 24.582], [-4.627, 4.588, 23.049], [-2.509, 5.764, 19.173], [-4.646, 6.925, 20.983], [-4.488, 4.576, 17.414], [-2.503, 5.801, 24.569], [-6.699, 8.166, 23.023], [-4.656, 9.324, 19.18], [-6.714, 10.592, 21.067], [-6.631, 8.073, 17.4], [-4.64, 9.303, 24.56], [-8.748, 11.761, 23.038], [-6.678, 12.954, 19.141], [-8.714, 14.156, 21.065], [-8.784, 11.935, 17.447], [-6.698, 12.952, 24.613], [-7.704, -4.71, 15.223], [-5.326, -3.942, 15.225], [-7.187, -2.264, 15.227], [-9.032, -0.574, 15.212], [-4.791, -1.489, 15.215], [-6.628, 0.168, 15.219], [-8.472, 1.866, 15.201], [-2.379, -0.734, 15.214], [-4.226, 0.944, 15.232], [-6.092, 2.619, 15.238], [-7.914, 4.326, 15.214], [0.019, 0.001, 15.223], [-1.834, 1.711, 15.217], [-3.704, 3.397, 15.236], [-5.558, 5.086, 15.219], [-1.32, 4.134, 15.211], [-3.173, 5.842, 15.207], [-5.008, 7.548, 15.226], [-2.612, 8.286, 15.247], [-0.435, 1.38, 13.174], [-6.303, -5.019, 13.174], [-8.15, -3.325, 13.174], [-1.739, 5.521, 13.174], [-5.76, -2.572, 13.174], [-7.607, -0.878, 13.174], [-9.454, 0.816, 13.174], [-3.369, -1.82, 13.174], [-5.216, -0.126, 13.174], [-7.064, 1.568, 13.174], [-8.911, 3.262, 13.174], [-3.043, 9.662, 13.174], [-2.825, 0.627, 13.174], [-4.673, 2.321, 13.174], [-6.52, 4.015, 13.174], [-2.282, 3.074, 13.174], [-4.13, 4.768, 13.174], [-5.977, 6.462, 13.174], [-3.586, 7.215, 13.174], [-1.413, 0.314, 11.115], [-7.281, -6.086, 11.115], [-0.869, 2.761, 11.115], [-2.717, 4.455, 11.115], [-6.738, -3.639, 11.115], [-8.585, -1.945, 11.115], [-2.173, 6.902, 11.115], [-4.347, -2.886, 11.115], [-6.194, -1.192, 11.115], [-8.042, 0.502, 11.115], [-9.889, 2.196, 11.115], [-4.021, 8.596, 11.115], [-3.804, -0.439, 11.115], [-5.651, 1.255, 11.115], [-7.498, 2.949, 11.115], [-3.26, 2.008, 11.115], [-5.108, 3.702, 11.115], [-6.955, 5.396, 11.115], [-4.564, 6.149, 11.115], [-2.391, -0.753, 9.052], [0.0, 0.0, 9.052], [-1.847, 1.694, 9.052], [-3.695, 3.388, 9.052], [-7.716, -4.706, 9.052], [-1.304, 4.141, 9.052], [-3.151, 5.835, 9.052], [-5.325, -3.953, 9.052], [-7.172, -2.259, 9.052], [-9.02, -0.565, 9.052], [-2.608, 8.282, 9.052], [-4.999, 7.529, 9.052], [-4.782, -1.506, 9.052], [-6.629, 0.188, 9.052], [-8.476, 1.882, 9.052], [-4.238, 0.941, 9.052], [-6.086, 2.635, 9.052], [-7.933, 4.329, 9.052], [-5.542, 5.082, 9.052], [-3.369, -1.82, 7.0], [-3.043, 9.662, 7.0], [-2.825, 0.627, 7.0], [-4.673, 2.321, 7.0], [-0.435, 1.38, 7.0], [-2.282, 3.074, 7.0], [-4.13, 4.768, 7.0], [-6.303, -5.019, 7.0], [-8.15, -3.325, 7.0], [-1.739, 5.521, 7.0], [-3.586, 7.215, 7.0], [-5.977, 6.462, 7.0], [-5.76, -2.572, 7.0], [-7.607, -0.878, 7.0], [-9.454, 0.816, 7.0], [-5.216, -0.126, 7.0], [-7.064, 1.568, 7.0], [-8.911, 3.262, 7.0], [-6.52, 4.015, 7.0]]}, "structure_after_dft": {"cell_A": [[-2.065, 10.729, 0.0], [-8.259, -7.152, 0.0], [0.0, 0.0, 31.613]], "symbols": ["Bi", "Bi", "Se", "Se", "Se", "Bi", "Bi", "Se", "Se", "Se", "Bi", "Bi", "Se", "Se", "Se", "Bi", "Bi", "Se", "Se", "Se", "Bi", "Bi", "Se", "Se", "Se", "Bi", "Bi", "Se", "Se", "Se", "Bi", "Bi", "Se", "Se", "Se", "Cu", "Cu", "Cu", "Cu", "Cu", "Cu", "Cu", "Cu", "Cu", "Cu", "Cu", "Cu", "Cu", "Cu", "Cu", "Cu", "Cu", "Cu", "Cu", "Cu", "Cu", "Cu", "Cu", "Cu", "Cu", "Cu", "Cu", "Cu", "Cu", "Cu", "Cu", "Cu", "Cu", "Cu", "Cu", "Cu", "Cu", "Cu", "Cu", "Cu", "Cu", "Cu", "Cu", "Cu", "Cu", "Cu", "Cu", "Cu", "Cu", "Cu", "Cu", "Cu", "Cu", "Cu", "Cu", "Cu", "Cu", "Cu", "Cu", "Cu", "Cu", "Cu", "Cu", "Cu", "Cu", "Cu", "Cu", "Cu", "Cu", "Cu", "Cu", "Cu", "Cu", "Cu", "Cu", "Cu", "Cu", "Cu", "Cu", "Cu", "Cu", "Cu", "Cu", "Cu", "Cu", "Cu", "Cu", "Cu", "Cu", "Cu", "Cu", "Cu", "Cu", "Cu", "Cu"], "positions_A": [[-10.82, 1.029, 23.032], [-8.758, 2.269, 19.195], [-10.851, 3.432, 21.068], [-10.812, 1.025, 17.609], [-8.781, 2.254, 24.593], [-12.891, 4.609, 23.067], [-10.894, 5.822, 19.126], [-12.893, 6.968, 21.121], [-12.97, 4.516, 17.388], [-10.814, 5.804, 24.603], [-8.762, 4.606, 23.034], [-6.69, 5.74, 19.125], [-8.758, 6.985, 20.937], [-8.848, 4.614, 17.438], [-6.708, 5.802, 24.599], [-10.816, 8.185, 23.043], [-8.695, 9.416, 19.129], [-10.786, 10.566, 21.06], [-10.762, 8.232, 17.43], [-8.743, 9.366, 24.6], [-4.625, 4.601, 23.066], [-2.522, 5.766, 19.181], [-4.634, 6.96, 21.049], [-4.516, 4.591, 17.392], [-2.517, 5.802, 24.6], [-6.692, 8.176, 23.033], [-4.665, 9.348, 19.178], [-6.709, 10.592, 21.101], [-6.659, 8.109, 17.399], [-4.645, 9.331, 24.594], [-8.75, 11.762, 23.057], [-6.679, 12.962, 19.128], [-8.725, 14.152, 21.108], [-8.79, 11.88, 17.435], [-6.695, 12.954, 24.625], [-7.703, -4.711, 15.209], [-5.329, -3.946, 15.212], [-7.18, -2.268, 15.213], [-9.024, -0.571, 15.192], [-4.783, -1.491, 15.2], [-6.628, 0.169, 15.199], [-8.474, 1.868, 15.191], [-2.379, -0.746, 15.202], [-4.234, 0.936, 15.213], [-6.089, 2.628, 15.213], [-7.918, 4.318, 15.198], [0.009, -0.004, 15.2], [-1.832, 1.707, 15.196], [-3.694, 3.388, 15.214], [-5.558, 5.086, 15.2], [-1.319, 4.134, 15.199], [-3.165, 5.84, 15.196], [-5.002, 7.535, 15.202], [-2.607, 8.28, 15.221], [-0.435, 1.38, 13.162], [-6.303, -5.019, 13.162], [-8.15, -3.325, 13.162], [-1.739, 5.521, 13.162], [-5.76, -2.572, 13.162], [-7.607, -0.878, 13.162], [-9.454, 0.816, 13.162], [-3.369, -1.82, 13.162], [-5.216, -0.126, 13.162], [-7.064, 1.568, 13.162], [-8.911, 3.262, 13.162], [-3.043, 9.662, 13.162], [-2.825, 0.627, 13.162], [-4.673, 2.321, 13.162], [-6.52, 4.015, 13.162], [-2.282, 3.074, 13.162], [-4.13, 4.768, 13.162], [-5.977, 6.462, 13.162], [-3.586, 7.215, 13.162], [-1.413, 0.314, 11.106], [-7.281, -6.086, 11.106], [-0.869, 2.761, 11.106], [-2.717, 4.455, 11.106], [-6.738, -3.639, 11.106], [-8.585, -1.945, 11.106], [-2.173, 6.902, 11.106], [-4.347, -2.886, 11.106], [-6.194, -1.192, 11.106], [-8.042, 0.502, 11.106], [-9.889, 2.196, 11.106], [-4.021, 8.596, 11.106], [-3.804, -0.439, 11.106], [-5.651, 1.255, 11.106], [-7.498, 2.949, 11.106], [-3.26, 2.008, 11.106], [-5.108, 3.702, 11.106], [-6.955, 5.396, 11.106], [-4.564, 6.149, 11.106], [-2.391, -0.753, 9.05], [0.0, 0.0, 9.05], [-1.847, 1.694, 9.05], [-3.695, 3.388, 9.05], [-7.716, -4.706, 9.05], [-1.304, 4.141, 9.05], [-3.151, 5.835, 9.05], [-5.325, -3.953, 9.05], [-7.172, -2.259, 9.05], [-9.02, -0.565, 9.05], [-2.608, 8.282, 9.05], [-4.999, 7.529, 9.05], [-4.782, -1.506, 9.05], [-6.629, 0.188, 9.05], [-8.476, 1.882, 9.05], [-4.238, 0.941, 9.05], [-6.086, 2.635, 9.05], [-7.933, 4.329, 9.05], [-5.542, 5.082, 9.05], [-3.369, -1.82, 7.004], [-3.043, 9.662, 7.004], [-2.825, 0.627, 7.004], [-4.673, 2.321, 7.004], [-0.435, 1.38, 7.004], [-2.282, 3.074, 7.004], [-4.13, 4.768, 7.004], [-6.303, -5.019, 7.004], [-8.15, -3.325, 7.004], [-1.739, 5.521, 7.004], [-3.586, 7.215, 7.004], [-5.977, 6.462, 7.004], [-5.76, -2.572, 7.004], [-7.607, -0.878, 7.004], [-9.454, 0.816, 7.004], [-5.216, -0.126, 7.004], [-7.064, 1.568, 7.004], [-8.911, 3.262, 7.004], [-6.52, 4.015, 7.004]]}}, {"contact_thickness": "6 planes", "contact_strains": [-0.0045, -0.0045], "area_A2": 103.38, "weight": 0.5, "values": {"electron_barrier_eV": -0.99, "hole_barrier_eV": 1.762, "work_function_of_slab_underside_eV": 4.961, "vacuum_level_change_on_adding_sheet_eV": -0.331, "rigid_work_of_separation_J_per_m2": 1.072, "spacing_between_outer_planes_A": 2.241}, "largest_force_eV_per_A": 0.025, "structure_from_learned_potential": {"cell_A": [[-2.065, 10.729, 0.0], [-8.259, -7.152, 0.0], [0.0, 0.0, 33.69]], "symbols": ["Bi", "Bi", "Se", "Se", "Se", "Bi", "Bi", "Se", "Se", "Se", "Bi", "Bi", "Se", "Se", "Se", "Bi", "Bi", "Se", "Se", "Se", "Bi", "Bi", "Se", "Se", "Se", "Bi", "Bi", "Se", "Se", "Se", "Bi", "Bi", "Se", "Se", "Se", "Cu", "Cu", "Cu", "Cu", "Cu", "Cu", "Cu", "Cu", "Cu", "Cu", "Cu", "Cu", "Cu", "Cu", "Cu", "Cu", "Cu", "Cu", "Cu", "Cu", "Cu", "Cu", "Cu", "Cu", "Cu", "Cu", "Cu", "Cu", "Cu", "Cu", "Cu", "Cu", "Cu", "Cu", "Cu", "Cu", "Cu", "Cu", "Cu", "Cu", "Cu", "Cu", "Cu", "Cu", "Cu", "Cu", "Cu", "Cu", "Cu", "Cu", "Cu", "Cu", "Cu", "Cu", "Cu", "Cu", "Cu", "Cu", "Cu", "Cu", "Cu", "Cu", "Cu", "Cu", "Cu", "Cu", "Cu", "Cu", "Cu", "Cu", "Cu", "Cu", "Cu", "Cu", "Cu", "Cu", "Cu", "Cu", "Cu", "Cu", "Cu", "Cu", "Cu", "Cu", "Cu", "Cu", "Cu", "Cu", "Cu", "Cu", "Cu", "Cu", "Cu", "Cu", "Cu", "Cu", "Cu", "Cu", "Cu", "Cu", "Cu", "Cu", "Cu", "Cu", "Cu", "Cu", "Cu", "Cu", "Cu", "Cu", "Cu", "Cu", "Cu", "Cu"], "positions_A": [[-10.822, 1.011, 25.076], [-8.769, 2.259, 21.273], [-10.87, 3.432, 23.095], [-10.804, 1.005, 19.721], [-8.797, 2.248, 26.636], [-12.898, 4.596, 25.128], [-10.896, 5.82, 21.181], [-12.886, 6.95, 23.179], [-12.989, 4.482, 19.481], [-10.816, 5.793, 26.664], [-8.764, 4.602, 25.103], [-6.707, 5.719, 21.166], [-8.752, 6.98, 22.927], [-8.902, 4.594, 19.516], [-6.713, 5.784, 26.66], [-10.808, 8.167, 25.11], [-8.682, 9.411, 21.172], [-10.753, 10.552, 23.078], [-10.734, 8.242, 19.508], [-8.728, 9.363, 26.661], [-4.624, 4.582, 25.127], [-2.507, 5.759, 21.25], [-4.642, 6.919, 23.061], [-4.485, 4.57, 19.49], [-2.499, 5.792, 26.646], [-6.699, 8.158, 25.101], [-4.651, 9.316, 21.258], [-6.711, 10.585, 23.142], [-6.63, 8.069, 19.477], [-4.64, 9.294, 26.638], [-8.746, 11.754, 25.116], [-6.675, 12.947, 21.215], [-8.711, 14.149, 23.139], [-8.783, 11.926, 19.525], [-6.696, 12.946, 26.69], [-7.704, -4.71, 17.299], [-5.325, -3.942, 17.302], [-7.187, -2.264, 17.304], [-9.031, -0.572, 17.287], [-4.79, -1.49, 17.29], [-6.627, 0.17, 17.295], [-8.471, 1.869, 17.276], [-2.379, -0.735, 17.291], [-4.225, 0.944, 17.308], [-6.091, 2.619, 17.314], [-7.914, 4.328, 17.289], [0.018, 0.002, 17.298], [-1.834, 1.711, 17.292], [-3.702, 3.398, 17.313], [-5.556, 5.085, 17.293], [-1.318, 4.134, 17.286], [-3.17, 5.842, 17.282], [-5.007, 7.547, 17.302], [-2.612, 8.287, 17.322], [-0.435, 1.38, 15.25], [-6.303, -5.019, 15.25], [-8.15, -3.325, 15.25], [-1.739, 5.521, 15.25], [-5.76, -2.572, 15.25], [-7.607, -0.878, 15.25], [-9.454, 0.816, 15.25], [-3.369, -1.82, 15.25], [-5.216, -0.126, 15.25], [-7.064, 1.568, 15.25], [-8.911, 3.262, 15.25], [-3.043, 9.662, 15.25], [-2.825, 0.627, 15.25], [-4.673, 2.321, 15.25], [-6.52, 4.015, 15.25], [-2.282, 3.074, 15.25], [-4.13, 4.768, 15.25], [-5.977, 6.462, 15.25], [-3.586, 7.215, 15.25], [-1.413, 0.314, 13.188], [-7.281, -6.086, 13.188], [-0.869, 2.761, 13.188], [-2.717, 4.455, 13.188], [-6.738, -3.639, 13.188], [-8.585, -1.945, 13.188], [-2.173, 6.902, 13.188], [-4.347, -2.886, 13.188], [-6.194, -1.192, 13.188], [-8.042, 0.502, 13.188], [-9.889, 2.196, 13.188], [-4.021, 8.596, 13.188], [-3.804, -0.439, 13.188], [-5.651, 1.255, 13.188], [-7.498, 2.949, 13.188], [-3.26, 2.008, 13.188], [-5.108, 3.702, 13.188], [-6.955, 5.396, 13.188], [-4.564, 6.149, 13.188], [-2.391, -0.753, 11.118], [0.0, 0.0, 11.118], [-1.847, 1.694, 11.118], [-3.695, 3.388, 11.118], [-7.716, -4.706, 11.118], [-1.304, 4.141, 11.118], [-3.151, 5.835, 11.118], [-5.325, -3.953, 11.118], [-7.172, -2.259, 11.118], [-9.02, -0.565, 11.118], [-2.608, 8.282, 11.118], [-4.999, 7.529, 11.118], [-4.782, -1.506, 11.118], [-6.629, 0.188, 11.118], [-8.476, 1.882, 11.118], [-4.238, 0.941, 11.118], [-6.086, 2.635, 11.118], [-7.933, 4.329, 11.118], [-5.542, 5.082, 11.118], [-3.369, -1.82, 9.052], [-3.043, 9.662, 9.052], [-2.825, 0.627, 9.052], [-4.673, 2.321, 9.052], [-0.435, 1.38, 9.052], [-2.282, 3.074, 9.052], [-4.13, 4.768, 9.052], [-6.303, -5.019, 9.052], [-8.15, -3.325, 9.052], [-1.739, 5.521, 9.052], [-3.586, 7.215, 9.052], [-5.977, 6.462, 9.052], [-5.76, -2.572, 9.052], [-7.607, -0.878, 9.052], [-9.454, 0.816, 9.052], [-5.216, -0.126, 9.052], [-7.064, 1.568, 9.052], [-8.911, 3.262, 9.052], [-6.52, 4.015, 9.052], [-4.347, -2.886, 7.0], [-4.021, 8.596, 7.0], [-3.804, -0.439, 7.0], [-5.651, 1.255, 7.0], [-1.413, 0.314, 7.0], [-3.26, 2.008, 7.0], [-5.108, 3.702, 7.0], [-7.281, -6.086, 7.0], [-0.869, 2.761, 7.0], [-2.717, 4.455, 7.0], [-4.564, 6.149, 7.0], [-6.955, 5.396, 7.0], [-6.738, -3.639, 7.0], [-8.585, -1.945, 7.0], [-2.173, 6.902, 7.0], [-6.194, -1.192, 7.0], [-8.042, 0.502, 7.0], [-9.889, 2.196, 7.0], [-7.498, 2.949, 7.0]]}, "structure_after_dft": {"cell_A": [[-2.065, 10.729, 0.0], [-8.259, -7.152, 0.0], [0.0, 0.0, 33.69]], "symbols": ["Bi", "Bi", "Se", "Se", "Se", "Bi", "Bi", "Se", "Se", "Se", "Bi", "Bi", "Se", "Se", "Se", "Bi", "Bi", "Se", "Se", "Se", "Bi", "Bi", "Se", "Se", "Se", "Bi", "Bi", "Se", "Se", "Se", "Bi", "Bi", "Se", "Se", "Se", "Cu", "Cu", "Cu", "Cu", "Cu", "Cu", "Cu", "Cu", "Cu", "Cu", "Cu", "Cu", "Cu", "Cu", "Cu", "Cu", "Cu", "Cu", "Cu", "Cu", "Cu", "Cu", "Cu", "Cu", "Cu", "Cu", "Cu", "Cu", "Cu", "Cu", "Cu", "Cu", "Cu", "Cu", "Cu", "Cu", "Cu", "Cu", "Cu", "Cu", "Cu", "Cu", "Cu", "Cu", "Cu", "Cu", "Cu", "Cu", "Cu", "Cu", "Cu", "Cu", "Cu", "Cu", "Cu", "Cu", "Cu", "Cu", "Cu", "Cu", "Cu", "Cu", "Cu", "Cu", "Cu", "Cu", "Cu", "Cu", "Cu", "Cu", "Cu", "Cu", "Cu", "Cu", "Cu", "Cu", "Cu", "Cu", "Cu", "Cu", "Cu", "Cu", "Cu", "Cu", "Cu", "Cu", "Cu", "Cu", "Cu", "Cu", "Cu", "Cu", "Cu", "Cu", "Cu", "Cu", "Cu", "Cu", "Cu", "Cu", "Cu", "Cu", "Cu", "Cu", "Cu", "Cu", "Cu", "Cu", "Cu", "Cu", "Cu", "Cu", "Cu", "Cu"], "positions_A": [[-10.817, 1.022, 25.114], [-8.755, 2.263, 21.268], [-10.849, 3.424, 23.141], [-10.809, 1.018, 19.682], [-8.778, 2.244, 26.67], [-12.887, 4.602, 25.141], [-10.89, 5.812, 21.202], [-12.887, 6.962, 23.194], [-12.966, 4.514, 19.463], [-10.814, 5.797, 26.678], [-8.76, 4.599, 25.109], [-6.686, 5.736, 21.199], [-8.755, 6.978, 23.022], [-8.844, 4.607, 19.514], [-6.704, 5.792, 26.673], [-10.813, 8.178, 25.117], [-8.695, 9.407, 21.204], [-10.783, 10.559, 23.134], [-10.759, 8.223, 19.504], [-8.739, 9.361, 26.674], [-4.623, 4.594, 25.139], [-2.519, 5.757, 21.253], [-4.632, 6.952, 23.122], [-4.517, 4.582, 19.468], [-2.516, 5.795, 26.676], [-6.689, 8.169, 25.106], [-4.664, 9.342, 21.25], [-6.707, 10.582, 23.176], [-6.657, 8.103, 19.471], [-4.641, 9.327, 26.67], [-8.747, 11.754, 25.131], [-6.677, 12.955, 21.206], [-8.725, 14.148, 23.182], [-8.784, 11.87, 19.513], [-6.693, 12.948, 26.699], [-7.704, -4.712, 17.28], [-5.328, -3.947, 17.283], [-7.181, -2.267, 17.284], [-9.025, -0.572, 17.265], [-4.784, -1.492, 17.272], [-6.628, 0.171, 17.272], [-8.474, 1.867, 17.26], [-2.378, -0.745, 17.272], [-4.232, 0.936, 17.286], [-6.09, 2.626, 17.285], [-7.918, 4.32, 17.271], [0.011, -0.004, 17.273], [-1.834, 1.707, 17.269], [-3.695, 3.39, 17.287], [-5.557, 5.084, 17.273], [-1.317, 4.134, 17.272], [-3.165, 5.84, 17.266], [-5.002, 7.536, 17.275], [-2.608, 8.28, 17.294], [-0.435, 1.38, 15.234], [-6.303, -5.019, 15.234], [-8.15, -3.325, 15.234], [-1.739, 5.521, 15.234], [-5.76, -2.572, 15.234], [-7.607, -0.878, 15.234], [-9.454, 0.816, 15.234], [-3.369, -1.82, 15.234], [-5.216, -0.126, 15.234], [-7.064, 1.568, 15.234], [-8.911, 3.262, 15.234], [-3.043, 9.662, 15.234], [-2.825, 0.627, 15.234], [-4.673, 2.321, 15.234], [-6.52, 4.015, 15.234], [-2.282, 3.074, 15.234], [-4.13, 4.768, 15.234], [-5.977, 6.462, 15.234], [-3.586, 7.215, 15.234], [-1.413, 0.314, 13.176], [-7.281, -6.086, 13.176], [-0.869, 2.761, 13.176], [-2.717, 4.455, 13.176], [-6.738, -3.639, 13.176], [-8.585, -1.945, 13.176], [-2.173, 6.902, 13.176], [-4.347, -2.886, 13.176], [-6.194, -1.192, 13.176], [-8.042, 0.502, 13.176], [-9.889, 2.196, 13.176], [-4.021, 8.596, 13.176], [-3.804, -0.439, 13.176], [-5.651, 1.255, 13.176], [-7.498, 2.949, 13.176], [-3.26, 2.008, 13.176], [-5.108, 3.702, 13.176], [-6.955, 5.396, 13.176], [-4.564, 6.149, 13.176], [-2.391, -0.753, 11.114], [0.0, 0.0, 11.114], [-1.847, 1.694, 11.114], [-3.695, 3.388, 11.114], [-7.716, -4.706, 11.114], [-1.304, 4.141, 11.114], [-3.151, 5.835, 11.114], [-5.325, -3.953, 11.114], [-7.172, -2.259, 11.114], [-9.02, -0.565, 11.114], [-2.608, 8.282, 11.114], [-4.999, 7.529, 11.114], [-4.782, -1.506, 11.114], [-6.629, 0.188, 11.114], [-8.476, 1.882, 11.114], [-4.238, 0.941, 11.114], [-6.086, 2.635, 11.114], [-7.933, 4.329, 11.114], [-5.542, 5.082, 11.114], [-3.369, -1.82, 9.058], [-3.043, 9.662, 9.058], [-2.825, 0.627, 9.058], [-4.673, 2.321, 9.058], [-0.435, 1.38, 9.058], [-2.282, 3.074, 9.058], [-4.13, 4.768, 9.058], [-6.303, -5.019, 9.058], [-8.15, -3.325, 9.058], [-1.739, 5.521, 9.058], [-3.586, 7.215, 9.058], [-5.977, 6.462, 9.058], [-5.76, -2.572, 9.058], [-7.607, -0.878, 9.058], [-9.454, 0.816, 9.058], [-5.216, -0.126, 9.058], [-7.064, 1.568, 9.058], [-8.911, 3.262, 9.058], [-6.52, 4.015, 9.058], [-4.347, -2.886, 7.012], [-4.021, 8.596, 7.012], [-3.804, -0.439, 7.012], [-5.651, 1.255, 7.012], [-1.413, 0.314, 7.012], [-3.26, 2.008, 7.012], [-5.108, 3.702, 7.012], [-7.281, -6.086, 7.012], [-0.869, 2.761, 7.012], [-2.717, 4.455, 7.012], [-4.564, 6.149, 7.012], [-6.955, 5.396, 7.012], [-6.738, -3.639, 7.012], [-8.585, -1.945, 7.012], [-2.173, 6.902, 7.012], [-6.194, -1.192, 7.012], [-8.042, 0.502, 7.012], [-9.889, 2.196, 7.012], [-7.498, 2.949, 7.012]]}}], "notes_on_the_results": {"notes": ["in the slab's own method the sheet's conduction edge lies at −0.48 eV from the Fermi level, so with 0.1 eV of smearing electrons enter that band and hold the Fermi level there; the electron barrier uses HSE06's edge with its spin–orbit shift, which lies at −0.51 eV from that one", "a negative electron barrier means that there is none, and its size is overstated, by up to 0.51 eV, since in the slab's own method, which has no spin–orbit coupling, that band begins to fill so much later", "the sheet is chemically bound, by over 1 J/m², so mixed states may lie in its gap, and the barriers only say where the free sheet's edges would lie"]}, "run_times": ["starting structure from the learned potential PET-MAD, 2 runs (130 to 149 atoms): 53 to 63 s each on 16 vCPUs (AMD EPYC).", "r²SCAN+rVV10 relaxation in our DFT code, 2 runs (130 to 149 atoms): 906 to 1,067 s each on 60 vCPUs (AMD EPYC, Intel Xeon).", "r²SCAN+rVV10 single point in our DFT code, 2 runs (130 to 149 atoms): 434 to 550 s each on 60 vCPUs (AMD EPYC).", "r²SCAN+rVV10 single points on the whole and its two parts in our DFT code, 2 runs (130 to 149 atoms): 275 to 312 s each on 60 vCPUs (AMD EPYC, Intel Xeon).", "HSE06 run on the free sheet of Bi₂Se₃ for its spin–orbit shifts, without the coupling, started from r²SCAN, in our DFT code (5 atoms): 58 s on 16 vCPUs (Intel Xeon).", "HSE06 run on the free sheet of Bi₂Se₃ for its spin–orbit shifts, with the coupling, started from r²SCAN, in our DFT code (5 atoms): 725 s on 16 vCPUs (Intel Xeon)."]}